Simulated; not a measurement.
{"formula": "CaLaY4", "space_group": "C2/m", "property": "altermagnetism and spin splitting", "method": {"name": "r²SCAN", "program": "dft", "known_error": "Its classing of a given order agreed with a second analysis for all 137 antiferromagnets in our tests, so it is as sure as the calculated order and structure."}, "notes": ["These values belong to the calculated collinear order, which may well not be the real one, and another order would have others.", "The remaining notes are on the crystal's structure and ground state.", "r²SCAN can give a metal moments that are too large, or that the real one lacks, and can choose the wrong order."], "values": {"is_altermagnet": false, "largest_spin_moment_within_a_sphere_μB": 0.24}, "structure": {"cell": {"a": 18.013, "b": 3.696, "c": 6.418, "beta": 96.76}, "sites": [["Ca", "2a", 0, 0, 0], ["La", "2d", 0, 0.5, 0.5], ["Y", "4i", 0.1692, 0, 0.3932], ["Y", "4i", 0.3286, 0, 0.1114]], "relaxed_in": "r²SCAN", "starting_structure": "a calculated one from the Alexandria database"}, "ground_state": {"method": "r²SCAN", "program": "dft", "energy_above_hull_meV_per_atom": 48, "magnetic_order": "antiferromagnetic"}, "notes_on_the_results": {"notes": ["In the calculated order, spins are opposed in all of the Y2–Y2 pairs at 3.54 Å and in all of the Y1–Y2 pairs at 3.57 Å. An element's sites are numbered as they come in the structure. The real crystal's pattern can be another.", "It isn't an altermagnet, since an inversion takes one spin's atoms to the other's, which makes the two spins' bands the same at every k-point. None of the orders that were searched is one."]}}